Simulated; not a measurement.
{"formula": "Li2AgRuCl8", "space_group": "P2/m", "property": "band gap", "method": {"name": "HSE06, without phonons or spin–orbit coupling", "program": "dft", "known_error": "In our one test on a magnet of a 4d or 5d metal HSE06's gap was about 2 eV wider than the measured one, and in 44 magnetic insulators of 3d metals it missed by 0.7 eV on average."}, "notes": ["Whether the gap is direct is judged in the zone of the magnetic cell, which is twice as large as the crystal's primitive cell and folds its bands.", "The remaining notes are on the crystal's structure and ground state.", "r²SCAN can choose the wrong magnetic order, or give one to a crystal that really has none."], "caution": "The crystal's structure or ground state is in some doubt; see the notes after the results.", "structure": {"cell": {"a": 5.713, "b": 7.755, "c": 5.97, "beta": 94.48}, "sites": [["Li", "2i", 0, 0.2412, 0], ["Ag", "1g", 0.5, 0, 0.5], ["Ru", "1h", 0.5, 0.5, 0.5], ["Cl", "2m", 0.2121, 0, 0.1783], ["Cl", "2n", 0.2385, 0.5, 0.1819], ["Cl", "4o", 0.2834, 0.2839, 0.6591]], "relaxed_in": "r²SCAN", "starting_structure": "a calculated one from the Alexandria database"}, "values": {"band_gap_eV": 1.17, "gap_type": "indirect", "least_direct_gap_eV": 1.33}, "ground_state": {"method": "r²SCAN", "program": "dft", "energy_above_hull_meV_per_atom": 29, "band_gap_eV": 0.19, "magnetic_order": "antiferromagnetic"}, "notes_on_the_results": {"notes": ["The remaining notes are on the crystal's structure and ground state.", "The crystal's relaxation began in space group P-1 with 12 atoms in the primitive cell, and ended within 0.03 Å of the higher symmetry of space group P2/m.", "The ground state leaves out spin–orbit coupling, which is strong on Ru, and can change or remove the moments, and with them the order and any gap."]}, "run_times": {"this_property": ["HSE06 single point with band energies (24 atoms, 18 k-points, bands at 8 k-points, spin-polarised): 64 s on 32 vCPUs (Intel Xeon)."]}}